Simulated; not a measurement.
{"formula": "HgCd4F10", "space_group": "R-3m", "property": "spin–orbit splittings at the band edges", "method": {"name": "r²SCAN with spin–orbit coupling", "program": "dft", "known_error": "In our tests on 11 semiconductors with no atom heavier than tellurium, r²SCAN's split-off energies were typically 5% under the measured ones (in Carrier and Wei, arXiv:cond-mat/0403409), while its gaps are usually too narrow, and its spin splittings have had only one test against measurement (Sakano et al., arXiv:1205.3005)."}, "notes": ["The bands, and so the gap, were made self-consistent with spin–orbit coupling, with no atom moved.", "The crystal has an inversion, which with time reversal keeps every level twofold, so no band's spins are split.", "The remaining notes are on the crystal's structure and ground state.", "The gap of a halide in r²SCAN is typically 25 to 35% too narrow, by our tests.", "With spin–orbit coupling a gap in r²SCAN is usually too narrow, so it needn't be nearer the real one than the gap without."], "values": {"r²SCAN_gap_without_the_coupling_eV": 2.68, "r²SCAN_gap_with_the_coupling_eV": 2.34, "valence_top_at": "Γ", "conduction_bottom_at": "Γ", "valence_spin_splitting_meV": 0, "valence_spin_splitting_coefficient_α_eV_Å": 0, "conduction_spin_splitting_meV": 0, "conduction_spin_splitting_coefficient_α_eV_Å": 0}, "structure": {"cell": {"a": 3.831, "c": 47.008}, "sites": [["Hg", "3a", 0, 0, 0], ["Cd", "6c", 0, 0, 0.1995], ["Cd", "6c", 0, 0, 0.4014], ["F", "6c", 0, 0, 0.0519], ["F", "6c", 0, 0, 0.1501], ["F", "6c", 0, 0, 0.2489], ["F", "6c", 0, 0, 0.3516], ["F", "6c", 0, 0, 0.4508]], "relaxed_in": "r²SCAN", "starting_structure": "a calculated one from the Alexandria database"}, "ground_state": {"method": "r²SCAN", "program": "dft", "energy_above_hull_meV_per_atom": 2, "magnetic_order": "none"}, "notes_on_the_results": {"notes": ["Without the coupling, neither edge is a threefold level that lies clear of the other bands, so no split-off energy is given."]}, "run_times": {"this_property": ["r²SCAN+SOC single point with band energies (15 atoms, 49 k-points, with a search for the band edges over many further k-points): 9 s on 16 vCPUs (Intel Xeon)."]}}